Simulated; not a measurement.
{"formula": "C9H6FNO3S", "space_group": "P-1", "property": "electric field gradients and quadrupole couplings", "method": {"name": "r²SCAN+rVV10", "program": "dft", "known_error": "In our tests on 74 crystals, 83 quadrupole couplings of various elements lay typically 10% from the measured ones, and within 25% four times in five, though small ones can be far off."}, "notes": ["The gradients are for atoms at rest. Vzz is the tensor's principal value of largest size. A coupling is the size of eQVzz/h, for the isotope's tabulated quadrupole moment Q (Stone, IAEA, INDC(NDS)-0833, 2021). A site's number counts its element's sites in the structure's order.", "Our tests had no ²H, and no ¹⁴N in a molecule. Where water or a CH₃, NH₃ or NH₄ group turns, a measured coupling is an average, and can be far smaller.", "The remaining notes are on the crystal's structure and ground state.", "In a crystal of molecules, the gap in r²SCAN+rVV10 was typically 35 to 45% narrower than by G₀W₀ in our tests."], "caution": "Some of these results are doubtful; see the notes after them.", "structure": {"cell": {"a": 5.508, "b": 7.437, "c": 11.375, "alpha": 72, "beta": 76.8, "gamma": 86.61}, "sites": [["C", "2i", 0.0536, 0.2794, 0.2341], ["C", "2i", 0.0668, 0.2384, 0.4675], ["C", "2i", 0.1006, 0.1673, 0.685], ["C", "2i", 0.1348, 0.7578, 0.2848], ["C", "2i", 0.1704, 0.6884, 0.5017], ["C", "2i", 0.1736, 0.2361, 0.3381], ["C", "2i", 0.2011, 0.1654, 0.5621], ["C", "2i", 0.2351, 0.2482, 0.1406], ["C", "2i", 0.2695, 0.686, 0.3785], ["H", "2i", 0.1368, 0.6806, 0.7685], ["H", "2i", 0.2145, 0.7571, 0.1887], ["H", "2i", 0.2054, 0.1071, 0.7577], ["H", "2i", 0.2772, 0.6327, 0.574], ["H", "2i", 0.3827, 0.1046, 0.54], ["H", "2i", 0.4529, 0.6281, 0.355], ["O", "2i", 0.2588, 0.0709, 0.9729], ["O", "2i", 0.3871, 0.4082, 0.8957], ["O", "2i", 0.4476, 0.1922, 0.1787], ["N", "2i", 0.4073, 0.1863, 0.3052], ["S", "2i", 0.2373, 0.2553, 0.9856], ["F", "2i", 0.0416, 0.6843, 0.0112]], "relaxed_in": "r²SCAN+rVV10", "starting_structure": "a measured one from the Crystallography Open Database"}, "values": {"sites": {"C1": {"Vzz_1e21_V_per_m2": 1.96, "asymmetry": 0.67}, "C2": {"Vzz_1e21_V_per_m2": 2.06, "asymmetry": 0.96}, "C3": {"Vzz_1e21_V_per_m2": 3.17, "asymmetry": 0.06}, "C4": {"Vzz_1e21_V_per_m2": 3.24, "asymmetry": 0.05}, "C5": {"Vzz_1e21_V_per_m2": 2.84, "asymmetry": 0.2}, "C6": {"Vzz_1e21_V_per_m2": 2.45, "asymmetry": 0.56}, "C7": {"Vzz_1e21_V_per_m2": 3.05, "asymmetry": 0.16}, "C8": {"Vzz_1e21_V_per_m2": 2.52, "asymmetry": 0.34}, "C9": {"Vzz_1e21_V_per_m2": 3.05, "asymmetry": 0.11}, "H1": {"Vzz_1e21_V_per_m2": 2.89, "asymmetry": 0.07, "isotope": "2H", "quadrupole_coupling_size_MHz": 0.2, "highest_NQR_line_MHz": 0.153}, "H2": {"Vzz_1e21_V_per_m2": 2.88, "asymmetry": 0.05, "isotope": "2H", "quadrupole_coupling_size_MHz": 0.199, "highest_NQR_line_MHz": 0.152}, "H3": {"Vzz_1e21_V_per_m2": 2.83, "asymmetry": 0.05, "isotope": "2H", "quadrupole_coupling_size_MHz": 0.195, "highest_NQR_line_MHz": 0.149}, "H4": {"Vzz_1e21_V_per_m2": 2.88, "asymmetry": 0.08, "isotope": "2H", "quadrupole_coupling_size_MHz": 0.199, "highest_NQR_line_MHz": 0.153}, "H5": {"Vzz_1e21_V_per_m2": 2.88, "asymmetry": 0.05, "isotope": "2H", "quadrupole_coupling_size_MHz": 0.199, "highest_NQR_line_MHz": 0.152}, "H6": {"Vzz_1e21_V_per_m2": 2.9, "asymmetry": 0.05, "isotope": "2H", "quadrupole_coupling_size_MHz": 0.201, "highest_NQR_line_MHz": 0.153}, "O1": {"Vzz_1e21_V_per_m2": 10.8, "asymmetry": 0.26, "isotope": "17O", "quadrupole_coupling_size_MHz": 6.71, "highest_NQR_line_MHz": 1.99}, "O2": {"Vzz_1e21_V_per_m2": 11.0, "asymmetry": 0.29, "isotope": "17O", "quadrupole_coupling_size_MHz": 6.8, "highest_NQR_line_MHz": 2.01}, "O3": {"Vzz_1e21_V_per_m2": 17.4, "asymmetry": 0.32, "isotope": "17O", "quadrupole_coupling_size_MHz": 10.8, "highest_NQR_line_MHz": 3.17}, "N": {"Vzz_1e21_V_per_m2": 12.1, "asymmetry": 0.73, "Vzz_axis": "towards a neighbouring O", "isotope": "14N", "quadrupole_coupling_size_MHz": 6.0, "highest_NQR_line_MHz": 5.59}, "S": {"Vzz_1e21_V_per_m2": 10.4, "asymmetry": 0.31, "isotope": "33S", "quadrupole_coupling_size_MHz": 17.4, "highest_NQR_line_MHz": 8.84}, "F": {"Vzz_1e21_V_per_m2": 23.1, "asymmetry": 0.13}}}, "ground_state": {"method": "r²SCAN+rVV10", "program": "dft", "energy_above_hull_meV_per_atom": 385, "magnetic_order": "none"}, "notes_on_the_results": {"notes": ["By Löwdin's projections, N's p orbital along the axis of Vzz holds 0.83 electrons, and the two across it 1.38 each on average. These counts move charge from anions to cations, so they compare only between sites with like neighbours, and to about 0.03 electron. In our tests such counts followed large changes of a gradient, but not always those of about 10%.", "Where the asymmetry is near 1, Vzz's sign and axis say little.", "The remaining notes are on the crystal's structure and ground state.", "Its volume ends 11% smaller and its cell's b ends 7% shorter than in the measured structure from which it began. The calculation leaves out thermal and zero-point expansion."]}, "run_times": {"this_property": ["r²SCAN+rVV10 single point with electric field gradients (42 atoms, 105 k-points): 22 s on 16 vCPUs (AMD EPYC).", "r²SCAN+rVV10 single point (42 atoms, 105 k-points): 25 s on 16 vCPUs (AMD EPYC).", "Together these used 13 vCPU-minutes."]}}